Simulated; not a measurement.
{"formula": "ZrIr4Ga3", "space_group": "P4/mmm", "property": "electric field gradients and quadrupole couplings", "method": {"name": "r²SCAN", "program": "dft", "known_error": "These runs use's own PAW data, which differ from the ground state's."}, "notes": ["The gradients are for atoms at rest. Vzz is the tensor's principal value of largest size. A coupling is the size of eQVzz/h, for the isotope's tabulated quadrupole moment Q (Stone, IAEA, INDC(NDS)-0833, 2021). A site's number counts its element's sites in the structure's order.", "Spin–orbit coupling is left out, which can move the gradients at and beside Ir. In our tests it moved some heavy elements' by next to nothing, and Bi's in Bi₂Se₃ by over half."], "caution": "Some of these results are doubtful; see the notes after them.", "values": {"sites": {"Zr": {"Vzz_1e21_V_per_m2": -4.19, "asymmetry": 0.0, "isotope": "91Zr", "quadrupole_coupling_size_MHz": 17.8, "highest_NQR_line_MHz": 5.35}, "Ir": {"Vzz_1e21_V_per_m2": 10.6, "asymmetry": 0.55, "Vzz_axis": "along c", "isotope": "191Ir", "quadrupole_coupling_size_MHz": 208, "highest_NQR_line_MHz": 109}, "Ga1": {"Vzz_1e21_V_per_m2": -3.39, "asymmetry": 0.0, "isotope": "69Ga", "quadrupole_coupling_size_MHz": 14.0, "highest_NQR_line_MHz": 7.01}, "Ga2": {"Vzz_1e21_V_per_m2": 1.9, "asymmetry": 0.0, "isotope": "69Ga", "quadrupole_coupling_size_MHz": 7.84, "highest_NQR_line_MHz": 3.92}, "Ga3": {"Vzz_1e21_V_per_m2": -1.23, "asymmetry": 0.0, "isotope": "69Ga", "quadrupole_coupling_size_MHz": 5.08, "highest_NQR_line_MHz": 2.54}}}, "structure": {"cell": {"a": 4.161, "c": 6.848}, "sites": [["Zr", "1a", 0, 0, 0], ["Ir", "4i", 0, 0.5, 0.2685], ["Ga", "1b", 0, 0, 0.5], ["Ga", "1c", 0.5, 0.5, 0], ["Ga", "1d", 0.5, 0.5, 0.5]], "relaxed_in": "r²SCAN", "starting_structure": "a calculated one from the Alexandria database"}, "ground_state": {"method": "r²SCAN", "program": "dft", "energy_above_hull_meV_per_atom": 43, "magnetic_order": "none"}, "notes_on_the_results": {"notes": ["By Löwdin's projections in the DFT code, Ir's d orbitals hold 8.10 electrons, and dxy + dx²−y² − (dxz + dyz)/2 − dz² is −0.08, with z along the axis of Vzz. These counts move charge from anions to cations, so they compare only between sites with like neighbours, and to about 0.03 electron. A positive imbalance makes Vzz more positive, but uneven p orbitals, which aren't counted, often outweigh it.", "The gradient at Ir is less sure than the known error says.", "At Zr, Ga1, Ga2 and Ga3, a coarser mesh of k-points may change the gradient by up to a quarter, or by 0.04 × 10²¹ V/m² where it is small."]}, "run_times": {"this_property": ["r²SCAN single point with electric field gradients (8 atoms, 3,200 k-points): 1.8 min on 4 vCPUs (Intel Xeon).", "r²SCAN single point with electric field gradients on a coarser k-mesh as a check (8 atoms, 1,536 k-points): 41 s on 4 vCPUs (Intel Xeon).", "r²SCAN single point (8 atoms, 720 k-points): 22 s on 4 vCPUs (AMD EPYC).", "Together these used 11 vCPU-minutes."]}}